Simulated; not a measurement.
{"formula": "HfV2Al4", "space_group": "I4/mmm", "property": "Bader charges", "method": {"name": "r²SCAN, with Bader's analysis of the density", "program": "our DFT code", "known_error": "In our tests on over 100 crystals, our DFT code's and VASP's mean charges of an element differed by 0.01 e in the median, and by about 0.3 e at most, in perchlorates, where our DFT code's match a calculation with all the electrons."}, "notes": ["A Bader charge is not an oxidation state: in a salt it's usually smaller, and in an alloy it also counts how the atoms share the space.", "Our own script averages the atoms' charges, and gives any maximum of the density on a bond between two like atoms of a non-metal or metalloid to those atoms.", "Electrons between the atoms, as in an electride, count as an atom's unless the density has a maximum there.", "The values leave out spin–orbit coupling."], "caution": "The crystal's structure or ground state is in some doubt; see the notes after the results.", "values": {"mean_charges_e": {"Hf": 1.19, "V": 0.32, "Al": -0.46}, "mean_basin_volumes_Å3": {"Hf": 16.5, "V": 13.4, "Al": 16.8}}, "structure": {"cell": {"a": 6.549, "c": 5.156}, "sites": [["Hf", "2a", 0, 0, 0], ["V", "4d", 0, 0.5, 0.25], ["Al", "8h", 0.3033, 0.3033, 0]], "relaxed_in": "r²SCAN", "starting_structure": "a calculated one, made by putting other elements into a structure from the Materials Project or the Crystallography Open Database and relaxing it with the learned potential PET-OMat"}, "ground_state": {"method": "r²SCAN", "program": "our DFT code", "energy_above_hull_meV_per_atom": 0, "magnetic_order": "antiferromagnetic"}, "notes_on_the_results": {"notes": ["The remaining notes are on the crystal's structure and ground state.", "Only some starts reach its moments, and DFT often gives such a metal moments that the real one lacks, so this one's may not be real."]}, "run_times": {"this_property": ["Our DFT code, r²SCAN single point with Bader charges (14 atoms, 384 k-points, spin-polarised): 26 s on 16 vCPUs (AMD EPYC)."]}}